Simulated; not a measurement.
{"formula": "MgO", "crystal": "MgO", "space_group": "Fm-3m", "property": "how much a point defect lowers the lattice thermal conductivity", "of": {"defect": "C between the atoms", "charge": 4, "unpaired_electrons": 0, "masses_amu": {"C": 12.0}, "1e20_per_cm3_as_percent_of_the_atoms": 0.092}, "series": ["Defects between the atoms in MgO, at a charge of +4, as scatterers of heat", "C between the atoms in MgO, at each charge, as a scatterer of heat", "C between the atoms in different crystals, at a charge of +4, as a scatterer of heat"], "method": {"programs": "VASP 6.6.1 for the forces, phono3py 4.13 for three-phonon scattering and the Boltzmann equation, FourPhonon 1.3 for four-phonon scattering, and our own scripts for the sum over the three lowest branches, isotope scattering (by Tamura's formula), relaxations, force constants and T-matrix", "steps": ["The defect's spin and starting structure were taken from a separate search of ours in VASP, among several structures.", "It was relaxed in r²SCAN in supercells of 64 and 216 sites, and from r²SCAN's structure in HSE06 and in PBEsol in 64, each at that method's own lattice constants, in a uniform background charge. Since one k-point can distort a defect in the small supercell, r²SCAN relaxed it there with 4 symmetric ones, and the force that one alone then leaves was taken out of the other two methods' relaxations. Its distances and stretching constants are given for the large supercell in r²SCAN, and for the small one in the other two.", "In each of those, force constants were calculated for the guest and its first neighbours, and for any far-moved or spin-bearing atoms and their neighbours, by moves of ±0.02 Å, with symmetry used for equivalent atoms. HSE06 and PBEsol take the change from the small supercell to the large one from r²SCAN. Further out, to about 8 Å, the change in the force constants comes from the defect's strain and the pure crystal's third-order constants.", "Each phonon's rate of scattering is the T-matrix's, which holds to all orders for one defect in an endless crystal (after Mingo and others, 2010). It's averaged over the defect's orientations, multiplied by the concentration, and added to the phonon's other rates. A rate that is given for a frequency is a weighted mean over the phonons within about 12% of it, each scaled to it as the fourth power (or within about 20% and as the square, for the pure crystal's). So near a sharp resonance it can be far from the rate at that very frequency. Mass and bonds interfere, so their separate parts don't add up to the whole. A resonance here is a frequency at which one scattering channel's phase shift rises through an odd multiple of π/2, where that channel scatters as strongly as it can. It may be sharp or very broad, and is counted only if the shift goes on by at least 0.1π before it falls back. The shifts are found with the crystal's spectrum smoothed over about 0.2% of its highest frequency, so a resonance that needs a sharper feature of that spectrum, such as a flat band's edge, isn't counted. In 200 tests on coarser grids of frequencies and wavevectors, 96% gave the same result within 3%. In the others the lowest resonance moved by up to 60%, or was found on only one grid.", "The pure crystal was relaxed in each method, at 0 K and with no thermal expansion. HSE06's was relaxed in r²SCAN with the hybrid's change in the forces and stress added, as found in a supercell of 64 atoms.", "Its harmonic force constants come from moving each atom by ±0.02 Å, in r²SCAN in a supercell of 216 atoms. HSE06's and PBEsol's are those, plus the method's own difference from r²SCAN in 64 atoms. Each supercell has one k-point, away from Γ, and a cutoff of 420 eV. The dipoles' long-range part has VASP's Born charges in PBEsol, and the electronic permittivity in r²SCAN from our DFT code. It's multiplied by 1.01 in HSE06 and 0.92 in PBEsol, as fitted to their distant force constants.", "Its third- and fourth-order constants were fitted to the forces in small, randomly shaken supercells, in r²SCAN and in PBEsol. HSE06 has no fit of its own. It takes r²SCAN's, with the third order multiplied by 0.98, the ratio of the two methods' cubic forces in one shaken supercell.", "The conductivity is the lattice's alone, with three-phonon, four-phonon and natural isotope scattering, and is a mean over directions unless one is named. Relaxation times were summed over a mesh of 29,791 wavevectors, except in the three lowest branches, which our own script summed over 6,000 distinct ones that crowd towards Γ. There the three- and four-phonon rates are interpolated, with the three-phonon ones near Γ calculated on meshes two and four times as fine. For longer waves than were calculated, both are taken to fall as the square of the frequency. What the full solution of the Boltzmann equation adds to the relaxation times' result was taken from a mesh of 9,261 wavevectors, and the tunnelling between branches was added."], "known_error": "This method missed our pass mark against measurements at 300 K. For 11 impurities that give few free carriers, r²SCAN's added thermal resistivity is typically off by a factor of 1.6, either way, where the mark was 1.5. The worst three are off by 2.5 to 3, and the conductivity itself typically by 22%. Of 21 pairs of their samples that differ clearly, 15 are in the right order. A twelfth impurity gave no result. No oxide or interstitial is in that check. It's much worse for dopants that give free carriers. For five in Si, 3C-SiC and GaN, the measured added resistivity is typically four times r²SCAN's, and can be far more, probably because the carriers' own scattering is left out. So these values aren't those of a crystal with that many free carriers. The change in the force constants is cut off beyond the nearest atoms, in every method alike. Against r²SCAN's own forces for a frozen sound wave, on ten dopants, that put the bonds' part of the scattering off by about 10% in the middle of the acoustic band, and by a typical factor of 1.5 (2.7 at worst) at the lowest frequencies tested, either way. Against published calculations of 12 defects, r²SCAN's added resistivity is within 40% for nine. For three shallow dopants it's about two to four times smaller than theirs, which we haven't explained."}, "results": {"r²SCAN": {"mean_conductivity_at_300_K_without_free_carriers_W_per_m_K": {"pure": 50.4, "1e17 per cm³": 50.3, "1e18 per cm³": 49.9, "1e19 per cm³": 46.3, "1e20 per cm³": 29.7, "1e21 per cm³": 10.6}, "defects_per_cm3_that_lower_it_by": {"a tenth": 1.3e+19, "half": 1.6e+20}, "with_1e20_defects_per_cm3": {"fall_at_300_K_percent": 41, "added_thermal_resistivity_at_300_K_m_K_per_kW": 14, "conductivity_at_300_K_with_part_of_the_scattering_W_per_m_K": {"the change of the bonds alone, as if the guest had no mass": 29.9}, "other_conductivities_W_per_m_K": {"at 200 K": {"pure": 81.8, "with_defects": 39.7}, "at 400 K": {"pure": 36.0, "with_defects": 24.0}, "at 600 K": {"pure": 22.3, "with_defects": 17.0}, "with boundaries that limit free paths to 20 nm, at 300 K": {"pure": 19.7, "with_defects": 13.3}, "with boundaries that limit free paths to 100 nm, at 300 K": {"pure": 32.9, "with_defects": 19.2}, "with boundaries that limit free paths to 1000 nm, at 300 K": {"pure": 44.2, "with_defects": 24.9}}, "below_which_half_of_the_heat_is_carried_by_relaxation_times_at_300_K": {"frequency_THz": {"pure": 6.9}, "free_path_nm": {"pure": 33}}, "mean_scattering_rates_of_phonons_at_300_K_per_ns": {"2 THz": {"by_the_defects": 11, "by_their_bonds_alone": 11, "in_the_pure_crystal": 55}, "3 THz": {"by_the_defects": 48, "by_their_bonds_alone": 47, "in_the_pure_crystal": 140}, "4 THz": {"by_the_defects": 230, "by_their_bonds_alone": 140, "in_the_pure_crystal": 300}, "6 THz": {"by_the_defects": 230, "by_their_bonds_alone": 250, "in_the_pure_crystal": 330}, "8 THz": {"by_the_defects": 310, "by_their_bonds_alone": 310, "in_the_pure_crystal": 370}, "12 THz": {"by_the_defects": 360, "by_their_bonds_alone": 360, "in_the_pure_crystal": 540}}}, "lowest_resonance": {"frequency_THz": 4.5}, "the_guest's_neighbours": [{"to": "4 O", "distance_Å": 1.41, "stretching_constant_eV_per_Å2": 11.5}, {"to": "4 Mg", "distance_Å": 2.21, "stretching_constant_eV_per_Å2": 7.5}], "principal_stiffnesses_against_moving_that_atom_alone_eV_per_Å2": {"C": [39.8, 39.8, 39.8]}}, "HSE06": {"mean_conductivity_at_300_K_without_free_carriers_W_per_m_K": {"pure": 51.2, "1e17 per cm³": 51.2, "1e18 per cm³": 50.8, "1e19 per cm³": 47.0, "1e20 per cm³": 29.9, "1e21 per cm³": 10.5}, "defects_per_cm3_that_lower_it_by": {"a tenth": 1.3e+19, "half": 1.5e+20}, "with_1e20_defects_per_cm3": {"fall_at_300_K_percent": 42, "added_thermal_resistivity_at_300_K_m_K_per_kW": 14, "conductivity_at_300_K_with_part_of_the_scattering_W_per_m_K": {"the change of the bonds alone, as if the guest had no mass": 30.1}, "other_conductivities_W_per_m_K": {"at 200 K": {"pure": 83.3, "with_defects": 39.7}, "at 400 K": {"pure": 36.7, "with_defects": 24.2}, "at 600 K": {"pure": 22.6, "with_defects": 17.2}, "with boundaries that limit free paths to 20 nm, at 300 K": {"pure": 19.8, "with_defects": 13.3}, "with boundaries that limit free paths to 100 nm, at 300 K": {"pure": 33.2, "with_defects": 19.1}, "with boundaries that limit free paths to 1000 nm, at 300 K": {"pure": 44.8, "with_defects": 24.9}}, "below_which_half_of_the_heat_is_carried_by_relaxation_times_at_300_K": {"frequency_THz": {"pure": 6.8}, "free_path_nm": {"pure": 34}}, "mean_scattering_rates_of_phonons_at_300_K_per_ns": {"2 THz": {"by_the_defects": 12, "by_their_bonds_alone": 12, "in_the_pure_crystal": 53}, "3 THz": {"by_the_defects": 54, "by_their_bonds_alone": 52, "in_the_pure_crystal": 130}, "4 THz": {"by_the_defects": 270, "by_their_bonds_alone": 170, "in_the_pure_crystal": 290}, "6 THz": {"by_the_defects": 240, "by_their_bonds_alone": 250, "in_the_pure_crystal": 330}, "8 THz": {"by_the_defects": 320, "by_their_bonds_alone": 320, "in_the_pure_crystal": 370}, "12 THz": {"by_the_defects": 370, "by_their_bonds_alone": 370, "in_the_pure_crystal": 540}}}, "lowest_resonance": {"frequency_THz": 4.4}, "the_guest's_neighbours": [{"to": "4 O", "distance_Å": 1.4, "stretching_constant_eV_per_Å2": 13.0}, {"to": "4 Mg", "distance_Å": 2.19, "stretching_constant_eV_per_Å2": 7.9}], "principal_stiffnesses_against_moving_that_atom_alone_eV_per_Å2": {"C": [44.0, 44.0, 44.0]}}, "PBEsol": {"mean_conductivity_at_300_K_without_free_carriers_W_per_m_K": {"pure": 50.5, "1e17 per cm³": 50.5, "1e18 per cm³": 50.1, "1e19 per cm³": 46.2, "1e20 per cm³": 28.7, "1e21 per cm³": 9.86}, "defects_per_cm3_that_lower_it_by": {"a tenth": 1.2e+19, "half": 1.4e+20}, "with_1e20_defects_per_cm3": {"fall_at_300_K_percent": 43, "added_thermal_resistivity_at_300_K_m_K_per_kW": 15, "conductivity_at_300_K_with_part_of_the_scattering_W_per_m_K": {"the change of the bonds alone, as if the guest had no mass": 29.0}, "other_conductivities_W_per_m_K": {"at 200 K": {"pure": 81.1, "with_defects": 37.7}, "at 400 K": {"pure": 36.2, "with_defects": 23.4}, "at 600 K": {"pure": 22.3, "with_defects": 16.7}, "with boundaries that limit free paths to 20 nm, at 300 K": {"pure": 20.0, "with_defects": 13.2}, "with boundaries that limit free paths to 100 nm, at 300 K": {"pure": 33.5, "with_defects": 18.9}, "with boundaries that limit free paths to 1000 nm, at 300 K": {"pure": 44.8, "with_defects": 24.4}}, "below_which_half_of_the_heat_is_carried_by_relaxation_times_at_300_K": {"frequency_THz": {"pure": 6.9}, "free_path_nm": {"pure": 30}}, "mean_scattering_rates_of_phonons_at_300_K_per_ns": {"2 THz": {"by_the_defects": 14, "by_their_bonds_alone": 14, "in_the_pure_crystal": 55}, "3 THz": {"by_the_defects": 59, "by_their_bonds_alone": 57, "in_the_pure_crystal": 150}, "4 THz": {"by_the_defects": 340, "by_their_bonds_alone": 200, "in_the_pure_crystal": 290}, "6 THz": {"by_the_defects": 250, "by_their_bonds_alone": 260, "in_the_pure_crystal": 310}, "8 THz": {"by_the_defects": 310, "by_their_bonds_alone": 310, "in_the_pure_crystal": 350}, "12 THz": {"by_the_defects": 380, "by_their_bonds_alone": 380, "in_the_pure_crystal": 550}}}, "lowest_resonance": {"frequency_THz": 4.2}, "the_guest's_neighbours": [{"to": "4 O", "distance_Å": 1.42, "stretching_constant_eV_per_Å2": 10.6}, {"to": "4 Mg", "distance_Å": 2.2, "stretching_constant_eV_per_Å2": 7.6}], "principal_stiffnesses_against_moving_that_atom_alone_eV_per_Å2": {"C": [38.4, 38.4, 38.4]}}}, "agreement": "At 300 K, 1e20 of these defects per cm³ lower the mean conductivity by 41% in r²SCAN, 42% in HSE06 and 43% in PBEsol. So the methods agree closely on the added resistivity, whose largest value is 1.08 times the smallest. The lowest resonance is at 4.5 THz in r²SCAN, 4.4 THz in HSE06 and 4.2 THz in PBEsol.", "structure": {"host": {"cell_in_Å": {"r²SCAN": {"a": 4.193}, "HSE06": {"a": 4.197}, "PBEsol": {"a": 4.208}}, "sites_in_r²SCAN": [["Mg", "4a", 0.0, 0.0, 0.0], ["O", "4b", 0.5, 0.5, 0.5]], "starting_structure": "a measured one from the Crystallography Open Database"}, "the_guest's_place_in_r²SCAN_as_fractions_of_the_cell": [0.25, 0.75, 0.75], "nearby_atoms_in_r²SCAN_in_Å_from_the_guest_with_x_along_a_and_y_in_the_plane_of_a_and_b": [["C", 0.0, 0.0, 0.0], ["O", 0.81, 0.81, 0.81], ["O", -0.81, -0.81, 0.81], ["O", -0.81, 0.81, -0.81], ["O", 0.81, -0.81, -0.81], ["Mg", -1.28, 1.28, 1.28], ["Mg", 1.28, -1.28, 1.28], ["Mg", -1.28, -1.28, -1.28], ["Mg", 1.28, 1.28, -1.28]]}, "notes": {"on all the methods": ["These values are for this defect alone, spread at random, with no clusters or precipitates. The higher concentrations may be far more than the crystal can dissolve.", "A charged defect comes with free carriers or with other defects that balance its charge, and their own scattering is left out, as is any heat that carriers conduct. For a shallow dopant, the free carriers can scatter more than the dopant does.", "The charge's pull on the ions is included only within the supercell. In 16 tests in r²SCAN, carrying it on to 11 Å by Coulomb's law typically raised the added resistivity by about 10% (from −4 to +21%), so it's probably a little low here, unless other charges screen that pull. The rates at the lowest frequencies typically rose by half, and at most nearly threefold, while some others fell. In 56 more tests it moved the lowest resonance by over 10% in about a tenth, and at most by a factor of two.", "Spin–orbit coupling is left out.", "In r²SCAN, the added resistivity at 1e20 per cm³ changes by 0.81% without the finest mesh of wavevectors, by relaxation times.", "The pure crystal's own force constants and scattering rates were calculated once beforehand, in 138 core-hours, which the runs below leave out.", "VASP prints its BRMIX warning once in a charged cell's first, rough run, since that starts from neutral atoms' density. That one is harmless."]}, "run_times": ["r²SCAN relaxation in VASP, 2 runs (65 to 217 atoms): 392 to 1,682 s each on 32 vCPUs (AMD EPYC, Intel Xeon).", "r²SCAN relaxation in VASP (65 atoms): 47 s on 16 vCPUs (AMD EPYC).", "r²SCAN force constants in VASP (65 atoms): 676 s on 16 vCPUs (Intel Xeon).", "the change in the force constants, and the supercell's stability, 4 runs: 2 to 3 s each on 4 vCPUs (AMD EPYC, Intel Xeon).", "r²SCAN force constants in VASP, 3 runs (217 atoms): 1,896 to 2,433 s each on 32 vCPUs (AMD EPYC).", "the T-matrix, and the Boltzmann equation in phono3py, 3 runs: 344 to 421 s each on 16 vCPUs (AMD EPYC, Intel Xeon).", "the scattering's phase shifts, for any resonances, 3 runs: 80 to 81 s each on 16 vCPUs (AMD EPYC, Intel Xeon).", "HSE06 relaxation in VASP (65 atoms): 255 s on 16 vCPUs (AMD EPYC).", "HSE06 force constants in VASP (65 atoms): 1,644 s on 16 vCPUs (Intel Xeon).", "PBEsol relaxation in VASP (65 atoms): 57 s on 16 vCPUs (Intel Xeon).", "PBEsol force constants in VASP (65 atoms): 389 s on 16 vCPUs (AMD EPYC)."]}